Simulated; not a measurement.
{"formula": "Hf4Cr2In5", "space_group": "P2/m", "property": "electric field gradients and quadrupole couplings", "method": {"name": "r²SCAN", "program": "dft", "known_error": "In our tests on 74 crystals, none a known magnet or with a U, 83 quadrupole couplings lay typically 10% from the measured ones, but small ones can be far off, and in four salts with nearly degenerate d orbitals Fe's Mössbauer splittings were mostly 1.6 to 3 times too large."}, "notes": ["The gradients are for atoms at rest. Vzz is the tensor's principal value of largest size. A coupling is the size of eQVzz/h, for the isotope's tabulated quadrupole moment Q (Stone, IAEA, INDC(NDS)-0833, 2021). A site's number counts its element's sites in the structure's order.", "Spin–orbit coupling is left out, which can move the gradients at and beside Hf and In. In our tests it moved some heavy elements' by next to nothing, and Bi's in Bi₂Se₃ by over half.", "The gradients are those of the magnetic state, whose order, uneven filling of the orbitals or slight distortion can give a site a gradient or an asymmetry that the structure's symmetry forbids. Where it makes a site's atoms differ, the largest is given. An NQR line leaves out the hyperfine field of that order, which would split it.", "The remaining notes are on the crystal's structure and ground state.", "r²SCAN puts the magnetic metals Cr, Fe and Co too low in energy beside many of their compounds, so one that has been made can seem unstable, most of all where that element is among its competing phases.", "r²SCAN can give a metal moments that are too large, or that the real one lacks, and can choose the wrong order."], "caution": "Some of these results are doubtful; see the notes after them.", "structure": {"cell": {"a": 7.624, "b": 3.202, "c": 9.419, "beta": 94.31}, "sites": [["Hf", "2m", 0.2788, 0, 0.5633], ["Hf", "2m", 0.3142, 0, 0.1388], ["Cr", "2n", 0.425, 0.5, 0.3634], ["In", "1b", 0, 0.5, 0], ["In", "2n", 0.0477, 0.5, 0.3264], ["In", "2n", 0.3425, 0.5, 0.8562]], "relaxed_in": "r²SCAN", "starting_structure": "a calculated one from the Alexandria database"}, "values": {"sites": {"Hf1": {"Vzz_1e21_V_per_m2": -20.8, "asymmetry": 0.7, "isotope": "177Hf", "quadrupole_coupling_size_MHz": 1695, "highest_NQR_line_MHz": 344}, "Hf2": {"Vzz_1e21_V_per_m2": -19.2, "asymmetry": 0.69, "isotope": "177Hf", "quadrupole_coupling_size_MHz": 1569, "highest_NQR_line_MHz": 319}, "Cr": {"Vzz_1e21_V_per_m2": -3.99, "asymmetry": 0.7, "isotope": "53Cr", "quadrupole_coupling_size_MHz": 14.5, "highest_NQR_line_MHz": 7.8}, "In1": {"Vzz_1e21_V_per_m2": -16.9, "asymmetry": 0.82, "Vzz_axis": "at 58° to its shortest bond (to In)", "isotope": "115In", "quadrupole_coupling_size_MHz": 316, "highest_NQR_line_MHz": 49.6}, "In2": {"Vzz_1e21_V_per_m2": -11.8, "asymmetry": 0.05, "Vzz_axis": "at 15° to its shortest bond (to Cr)", "isotope": "115In", "quadrupole_coupling_size_MHz": 220, "highest_NQR_line_MHz": 36.7}, "In3": {"Vzz_1e21_V_per_m2": -11.8, "asymmetry": 0.1, "Vzz_axis": "towards a neighbouring Cr", "isotope": "115In", "quadrupole_coupling_size_MHz": 220, "highest_NQR_line_MHz": 36.7}}}, "ground_state": {"method": "r²SCAN", "program": "dft", "energy_above_hull_meV_per_atom": 88, "magnetic_order": "ferromagnetic"}, "notes_on_the_results": {"notes": ["By Löwdin's projections, In1's p orbital along the axis of Vzz holds 0.89 electrons, and the two across it 0.64 each on average; In2's p orbital along the axis of Vzz holds 0.89 electrons, and the two across it 0.70 each on average; In3's p orbital along the axis of Vzz holds 0.87 electrons, and the two across it 0.71 each on average. These counts move charge from anions to cations, so they compare only between sites with like neighbours, and to about 0.03 electron. In our tests such counts followed large changes of a gradient, but not always those of about 10%.", "At Hf1, Hf2 and Cr, a coarser mesh of k-points may change the gradient by up to a quarter, or by 0.04 × 10²¹ V/m² where it is small.", "Where the asymmetry is near 1, Vzz's sign and axis say little."]}, "run_times": {"this_property": ["r²SCAN single point with electric field gradients, 2 runs (11 atoms, spin-polarised): 58 s (400 k-points) and 2.6 min (840 k-points) on 16 vCPUs (AMD EPYC).", "r²SCAN single point (11 atoms, 400 k-points, spin-polarised): 72 s on 16 vCPUs (AMD EPYC).", "Together these used 76 vCPU-minutes."]}}